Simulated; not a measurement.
{"film": "Cu", "face": "Cu(111)", "precursor": "[CuCl]3", "co_reactants": ["SiH(CH3)3"], "about": "A calculated cycle of thermal atomic layer deposition (ALD), in growth on one face of the film itself, so it says nothing of nucleation on another material. Its values are calculated, and use a measurement only where they say so. The precursor and the process may never have been tried, and volatility wasn't calculated. * marks an adsorbed species, (g) a gas and (s) a solid. Formulas show which atoms are joined, and no multiple bonds.", "caveat": "In rev-vdW-DF2's tests of this slab with Cl, CO and an adatom, a finer k-mesh than the energies' moved an energy of adsorption by up to 0.02 eV (1.4%), a wider cell (where the site was the same) by 0.03 eV (2.2%), and more held layers by 0.04 eV (3.0%), where the percentages are of those energies' mean size.", "series": ["Thermal ALD on Cu(111) with SiH(CH3)3, in which the metal's precursor changes", "Thermal ALD on Cu(111) from [CuCl]3, in which the co-reactant changes", "Thermal ALD from [CuCl]3 and SiH(CH3)3, in which the film or its face changes"], "conditions": "[CuCl]3 at 10 Pa for 2 s, then SiH(CH3)3 at 100 Pa for 10 s, each followed by 5 s in vacuum. Single CuCl units are in equilibrium with larger molecules, which are taken to land as such units with no barrier.", "method": {"slab": "The slab was cut from the crystal at rev-vdW-DF2's lattice (a = 3.608 Å), and is 6.2 Å thick, with its lowest 50% of atoms held.", "dft": "Plane-wave PAW DFT in our DFT code. Each adsorbed fragment and each step was calculated alone on a slab about 11 to 14 Å wide. Learned potentials proposed poses and paths, and rev-vdW-DF2 gave the structures and the adsorbates' harmonic vibrations. r²SCAN+rVV10, optB88-vdW and RPBE are single points on those. optB88-vdW is close kin to rev-vdW-DF2, so their agreement shows little. RPBE has no dispersion, and can leave a molecule unbound on those structures, which acts as a false barrier to its landing, so its kinetics means little for bulky precursors.", "network": "The steps were listed by rule: the loss of each ligand, the scissions of small fragments, chosen transfers of H and of ligands, and the ways to volatile products. A step outside that list may be faster. A metal complex or silane that any of our cycles doses is taken only in the pose in which it lands, even where a step makes it on the face. Some have a form that is lower by 0.2 to about 2 eV, so such a step can be far too slow. No step here joins C* to C2*, which can matter. ", "rates": "Harmonic transition-state theory, on the adsorbates' own modes less a saddle's lowest, with those under 50 cm⁻¹ raised to that, and ideal gases with their full entropy. There's no tunnelling, and equivalent paths count once. Diffusion and a molecule's landing in its adsorbed state are assumed to have no barrier. An atom joins or leaves a solid, with no barrier, as a bare adatom. On a flat face a lone one usually lies well above the solid, so the last ligand may leave more easily at a real step or island. A metal atom can also do so with one of the face's O, as at a kink, and in a further run with one halogen. Either can give etching, which may or may not be real. Where DFT's layers of a compound film's own elements, or of Al or Zn, gather into islands, atoms also pass straight between those and the solids, which can speed etching as well as growth, though a step's values are a lone adatom's. Other atoms first have to leave theirs.", "simulation": "Our own mean-field rate equations, with 15 sites a nm² and nothing fitted to measurements, ran from the clean face for up to 100 cycles. Residues can go on building up for thousands, so even a growth that isn't marked as still changing may later fall, or stop. By-products never return, one with a metal, Si or B but no C or H leaves no faster than its vapour pressure in that functional allows (where it isn't also a reactant, and the calculated solids and 100 Pa of O2 can make it up; RPBE's is often many powers of ten above the others', and can give false etching), and the face keeps its structure. In a cycle, residues stay on top and block the face, and a solid that their chemical potentials favour is only noted. The precursor was also run by itself, on the steps that all its cycles on this face share, and once more with its metal's carbides, nitrides, oxides and phosphides free to grow and one atomic layer of the film within reach. Any carbon of its own can also become graphite, with no barrier, in a third such run, and in no other. In those three its own O, and its N except on a nitride, are crowded as its other fragments are. No other solid has a surface of its own, so the model can miss the growth of an oxide that ends a real window. The cycles ended sooner only where they repeated exactly, or were very slow to integrate. Any others are marked as still changing if their deposit varied by over 5% plus 0.005 atoms a nm² in the last 30, unless they swing. A swing's mean can depend on the time steps. Si or B that nothing takes up stays adsorbed, so its dose limits itself by assumption. Bare foreign adatoms that are under 1e-20 a site name no solid, unless the face also holds islands of them, or bare carbon chains.", "crowding": "A fragment's binding weakens as in DFT's layers of it, or of one with the same two or more atoms other than H, and steeply beyond the densest, which a small cell can make too sharp for a large ligand. Any other, and NH3, is raised by the layer's spreading pressure times its van der Waals footprint, and if it's volatile by at most its binding. Any attraction in DFT's layers is left out, unless single atoms gather into islands. A gas with a calculated vapour pressure counts as volatile above 1e-4 Pa, a sharp switch that can itself start or stop the growth. Only this cycle's own layers lend their curves, so another cycle on this face may crowd the same fragment differently. A molecule that may lie on top of the layer takes almost no room, so one that evaporates slowly can pile up past a layer. A metal complex's saddle is raised as its reactants are, and any other by the mean of its two sides. There are no hydrogen bonds between unlike species, so NH3 and H2O are hindered too much. In 5678 of our rev-vdW-DF2 calculations of a fragment or a saddle in a layer of another, made after this rule was chosen, the mean rise was 0.52 eV, and 0.80 eV by this rule, whose mean error was 0.50 eV (77% of the rises' mean size). 40% of those layers were of O, CO, Cl or F, and 75% on pure metals. A full layer can jam, since a step's products need their whole size in it, which can give a false lack of growth. Growth can be very sensitive to those sizes: making one residue 7% smaller cut one cycle's a hundredfold, and giving fragments that differ only in H their own sizes, in place of one, moved some onsets by over 200 K, in several functionals alike. The model also assumes that H crowds only H, that bare metal atoms crowd only each other, that a co-reactant's own O, N, halogen, Si, B, Al or Zn species crowd only each other (but for O beside a halide or oxide precursor), and that all the rest crowd each other. In DFT's layers those groups do crowd each other. The assumption stands in for a real layer's defects and for reactions on top of it, so the groups' amounts can add up to more than a real face holds. One further run has a single group."}, "checks_against_measurements": ["This model missed our pass mark against published processes (70% of each outcome right, and temperatures within 50 K, better than guessing their median and 75% in order). So did an earlier version, whose cases guided its changes. It ran at its own doses, on flat faces, and is fitted to no case, but wasn't built blind to any. Growth counted, self-limited or not, at any temperature that the paper tried, unless one foreign solid stayed favoured. The figures are rev-vdW-DF2's. Its new cases are too few for a pass. Of 6 processes that grew the metal, it grew it in 3, but all of those are just old cases with one more dose. In 6 that grew an oxide or a nitride, it grew no metal, but nothing else either. For 7 precursors, its temperatures of decomposition were a mean 219 K from the published ones (42% of the absolute temperature; +162 K with its sign), or 120 K (23%; +40 K) if their carbon can become graphite, against 85 K for guessing their median. Many of the published ones are only upper bounds, and one is disputed. On the old cases, which are no test of the changes, it grew the metal in 19 of the 24 that did (RPBE in 4, and rev-vdW-DF2 in 2 if every adsorbate crowds every other), and wrongly in 3 of the 11 that didn't. It was off by 78 K (16%; +58 K) in 18 lowest reported temperatures of growth, against 47 K for guessing, and by 267 K (50%; +255 K) in 8 of decomposition, or 126 K (24%; +37 K) with graphite, against 86 K. Temperatures outside 50 to 650 °C count as those ends, and without graphite 9 of the 15 precursors didn't decompose below 650 °C. Most of the processes that grew the metal burn the ligands of Ru, Rh or Ir, and none confirms the model's growth from a chloride, or of a silicide or an aluminide.", "The model also missed our pass mark on published processes for Co, Cu, Ni, Pt, W and four nitrides, with no silicide or aluminide among them. They were listed beforehand, but the model was then changed after runs on closely related cycles, and a few weren't calculated. In rev-vdW-DF2 it grew the metal in 13 of 15 that did (7 if every adsorbate crowds every other, and 4 in RPBE), though two of those were only a Cu precursor's own decomposition. The count stayed at 13 until more of nitrogen's steps were added, which made it 14, but that came after these results had been seen, so the gain is no test. It grew the metal in just 2 of 12 more that had been set aside as poorer tests. It grew a conducting nitride in 2 of 10 that did, and only from 450 °C. Of 28 that gave an oxide, another nitride or nothing, it wrongly grew the conductor in 11 (4 with that crowding), and nothing in 14. With O₂ or O₃ as the only co-reactant, all 12 processes of Co, Cu, Ni and W really gave oxides, but it gave the metal in 7. It was off by a mean 122 K (23% of the absolute temperature; +89 K with its sign) in 11 lowest reported temperatures of growth, most of all on the nitrides, against 79 K for guessing their median. In 11 temperatures of decomposition, many only bounds and none on Cu or Ni, it was off by 264 K (51%; +264 K), or 135 K (26%; +84 K) with graphite, against 66 K. Those figures count as 650 °C the 2 that didn't grow below that, and the 7 that didn't decompose (1 with graphite).", "Against the tabulated enthalpies of 26 whole reactions of 12 precursors (halides, carbonyls and RuO₄), for each molecule of precursor, the mean absolute error was 1.57 eV (47% of the mean size) in rev-vdW-DF2, 1.59 (47%) in r²SCAN+rVV10, 1.94 (57%) in optB88-vdW and 1.76 (52%) in RPBE. Every one was too far uphill in every method, so the methods' spread doesn't show this error. VASP repeated three of them in all but RPBE, and was a further 0.05 to 0.36 eV uphill (2% to 13% of the error). In rev-vdW-DF2, 93 differences between them of over 0.3 eV (5.1 on average) were 15% off, and 95% had the right sign. So rev-vdW-DF2 missed our pass mark (0.5 eV and 15%). For 3 that burn two precursors' ligands, the mean absolute error was 5.53 eV (8.9% of the mean size) in rev-vdW-DF2, 4.46 (7.1%) in r²SCAN+rVV10, 5.67 (9.1%) in optB88-vdW and 4.88 (7.8%) in RPBE. So rev-vdW-DF2 missed our pass mark (the same).", "Against 15 barriers of small molecules on Ru, Rh, Ir and NiAl, derived from measurements (three are those of functionals that match molecular beams, one of them RPBE), the mean absolute error was 0.41 eV (46% of the mean size) in rev-vdW-DF2, 0.50 (55%) in r²SCAN+rVV10, 0.35 (39%) in optB88-vdW and 0.16 (18%) in RPBE. On average rev-vdW-DF2 put the 7 from the gas 0.56 eV (77%) too low, the 5 splittings on the surface 0.29 eV (31%) too low and the 3 recombinations 0.28 eV (22%) too high. In rev-vdW-DF2, 29 differences between them of over 0.2 eV (0.87 on average) were 58% off, and 86% had the right sign. So rev-vdW-DF2 missed our pass mark (0.2 eV and 25%, with differences under 50% off and 85% right in sign). RPBE met it. Trends between faces are barely tested. No measured case had a halogen, a precursor or a large ligand, or was on Mo or a silicide.", "Against 9 binding energies of H, O and small molecules on Ru, Rh and Ir, derived from measurements, the mean absolute error was 0.33 eV (29% of the mean size) in rev-vdW-DF2, 0.49 (43%) in r²SCAN+rVV10, 0.33 (29%) in optB88-vdW and 0.29 (25%) in RPBE. In rev-vdW-DF2, all of them were too strong. RPBE's error is mostly that of NH₃ and two alkanes, which it binds too weakly or not at all. In rev-vdW-DF2, 7 differences between them of over 0.2 eV (0.61 on average) were 25% off, and 100% had the right sign. So rev-vdW-DF2 missed our pass mark (0.2 eV and 25%, with differences under 50% off and 85% right in sign). Trends between faces are barely tested. No measured case had a halogen, a precursor or a large ligand, or was on Mo or a compound."], "this_network": {"fragments": 53, "steps": {"with a saddle": 72, "with an estimated top": 10, "dropped, since a fragment of theirs falls apart by itself": 1}, "layers": 11}, "how_steps_are_given": "Each functional's list is the reaction energy and the barrier (electronic, in eV), and log10 of the rate constant per second at 200, 300 and 400 °C. All are for the bare face, and count from reactants that lie apart, so crowding changes them. A rate is the constant times each reactant's coverage, and a landing's is for one site at its dose's pressure. The bonds and the prefactor are rev-vdW-DF2's, and the prefactor goes with the electronic barrier at 300 °C. The lists of fastest steps rank only scissions, chosen transfers and desorption, and not additions or most other reverse steps, which may be faster.", "cycle": {"simulation": "rev-vdW-DF2's at 225 °C", "outcome": "self-limited growth", "its last cycle's balance for each Cu atom, to two figures, without traces but with side reactions, which an endless supply of gas can make huge": "0.12 [CuCl]3(g) + 0.16 [CuCl]4(g) + 1.1 SiH(CH3)3(g) → Cu(s) + 0.97 SiCl(CH3)3(g) + 0.12 SiH2(CH3)2(g) + 0.35 H2(g) + 0.12 CH4(g)", "route": "One closed route along that cycle's net flows, for one unit of Cu. Others run beside it, so its net reaction needn't be the balance.", "net": {"reaction": "1/4 [CuCl]4(g) + SiH(CH3)3(g) → Cu(s) + SiCl(CH3)3(g) + 1/2 H2(g)", "electronic energy, and free energy at 200, 300 and 400 °C with each gas at 1 bar, in eV": {"rev-vdW-DF2": [-1.16, -1.2, -1.21, -1.21], "r²SCAN+rVV10": [-1.3, -1.34, -1.35, -1.36], "optB88-vdW": [-1.12, -1.16, -1.17, -1.18], "RPBE": [-0.82, -0.86, -0.87, -0.88]}, "agreement": "The functionals agree on the sign at 300 °C, where they differ by up to 0.48 eV, or 42% of its mean size.", "by_other_methods": {"about": "Enthalpy at 298 K, partly from measurement. The gases and the solid's free atoms are in each method, in Gaussians, with rev-vdW-DF2's vibrations. The atoms condense by their elements' measured enthalpies of sublimation (CRC Handbook, 2000), and a compound forms from its elements in rev-vdW-DF2. It has no spin–orbit coupling, whose lowering of a heavy atom would put deposition further downhill. No rate or simulation uses it. Against the tabulated enthalpies of 12 reductions of gaseous halides and oxides by H₂, the mean absolute error was 0.46 eV (20% of the mean size) in ωB97M-V, 0.55 (23%) in ωB97M(2) and 0.35 (15%) in CCSD(T). So ωB97M-V missed our pass mark (0.5 eV and 15%). On the 26 reactions by which the slabs' methods were checked, the mean absolute error was 0.72 eV (21% of the mean size) in ωB97M-V, 0.85 (25%) in ωB97M(2) and 0.32 (9.4%) in CCSD(T). On the 3 that burn ligands, the mean absolute error was 1.68 eV (2.7% of the mean size) in ωB97M-V, 1.68 (2.7%) in ωB97M(2) and 0.32 (2.1%) in CCSD(T) (on the 1 that gave a value). No scored case had Rh or Ir.", "enthalpy_at_25_°C_eV": {"CCSD(T)": -0.82, "ωB97M-V": -1.03, "ωB97M(2)": -0.82}}}, "doses": [{"dose": "[CuCl]3", "sum": "1/4 [CuCl]4(g) → Cu(s) + Cl*", "steps": [{"step": "[CuCl]4(g) → 4 CuCl*", "times": "1/4", "rev-vdW-DF2": [-1.95, 0.0, 3.5, 3.3, 3.1], "r²SCAN+rVV10": [-2.77, 0.0, 3.6, 3.4, 3.2], "optB88-vdW": [-2.06, 0.0, 3.5, 3.4, 3.1], "RPBE": [0.03, 0.03, -1.7, -1.7, -1.8]}, {"step": "CuCl* → Cu* + Cl*", "rev-vdW-DF2": [0.05, 0.18, 10.5, 10.8, 11.1], "r²SCAN+rVV10": [0.04, 0.18, 10.4, 10.8, 11.0], "optB88-vdW": [0.07, 0.19, 10.4, 10.8, 11.0], "RPBE": [0.14, 0.25, 9.7, 10.2, 10.5], "bonds_at_the_saddle": "Cu–Cl 3.08 Å", "log10_prefactor": 12.4}, {"step": "Cu* → Cu(s)", "reaction_energy_eV": {"rev-vdW-DF2": -0.81, "r²SCAN+rVV10": -0.97, "optB88-vdW": -0.76, "RPBE": -0.7}}]}, {"dose": "SiH(CH3)3", "sum": "SiH(CH3)3(g) + Cl* → SiCl(CH3)3(g) + 1/2 H2(g)", "steps": [{"step": "SiH(CH3)3(g) → SiH(CH3)3*", "rev-vdW-DF2": [-0.54, 0.0, 5.0, 4.9, 4.9], "r²SCAN+rVV10": [-0.7, 0.0, 5.0, 4.9, 4.9], "optB88-vdW": [-0.63, 0.0, 5.0, 4.9, 4.9], "RPBE": [0.19, 0.19, 0.1, 0.7, 1.1]}, {"step": "SiH(CH3)3* → Si(CH3)3* + H*", "rev-vdW-DF2": [-0.15, 0.28, 9.6, 10.0, 10.2], "r²SCAN+rVV10": [-0.37, 0.18, 10.6, 10.8, 11.0], "optB88-vdW": [-0.05, 0.35, 8.7, 9.3, 9.7], "RPBE": [0.16, 0.52, 6.9, 7.8, 8.4], "bonds_at_the_saddle": "Si–H 1.89 Å", "log10_prefactor": 12.4}, {"step": "Si(CH3)3* + Cl* → SiCl(CH3)3*", "rev-vdW-DF2": [0.13, 1.13, 0.5, 2.6, 4.1], "r²SCAN+rVV10": [0.44, 1.41, -2.4, 0.2, 2.1], "optB88-vdW": [0.04, 1.09, 1.0, 3.0, 4.5], "RPBE": [-0.39, 1.0, 1.9, 3.8, 5.1], "bonds_at_the_saddle": "Si–Cl 2.50 Å", "log10_prefactor": 12.6}, {"step": "SiCl(CH3)3* → SiCl(CH3)3(g)", "rev-vdW-DF2": [0.44, 0.44, 11.5, 12.1, 12.5], "r²SCAN+rVV10": [0.59, 0.59, 9.9, 10.8, 11.5], "optB88-vdW": [0.56, 0.56, 10.2, 11.1, 11.7], "RPBE": [-0.33, 0.0, 13.0, 13.1, 13.1], "log10_prefactor": 16.0}, {"step": "2 H* → H2*", "times": "1/2", "rev-vdW-DF2": [0.37, 0.91, 4.5, 6.2, 7.4], "r²SCAN+rVV10": [0.67, 1.01, 3.6, 5.4, 6.7], "optB88-vdW": [0.27, 0.94, 4.3, 6.0, 7.2], "RPBE": [0.19, 0.94, 4.3, 6.0, 7.2], "bonds_at_the_saddle": "H–H 1.00 Å", "log10_prefactor": 14.2}, {"step": "H2* → H2(g)", "times": "1/2", "rev-vdW-DF2": [0.04, 0.04, 11.2, 11.1, 11.0], "r²SCAN+rVV10": [0.05, 0.05, 11.1, 11.1, 11.0], "optB88-vdW": [0.05, 0.05, 11.1, 11.0, 11.0], "RPBE": [-0.02, 0.0, 11.9, 11.6, 11.5], "log10_prefactor": 11.4}]}]}, "competing_reactions": {"fastest_steps_of_each_reactant_and_ligand": {"CuCl*": [{"step": "CuCl* + Si* → Cu* + SiCl*", "note": "Its top is the highest of several saddles.", "rev-vdW-DF2": [-0.2, 0.0, 13.0, 13.1, 13.1], "r²SCAN+rVV10": [-0.09, 0.0, 12.8, 12.8, 12.8], "optB88-vdW": [-0.18, 0.0, 13.0, 13.1, 13.1], "RPBE": [-0.46, 0.0, 13.0, 13.1, 13.1], "bonds_at_the_saddle": "Cu–Cl 2.12 Å, Cl–Si 3.09 Å", "log10_prefactor": 13.1}, {"step": "CuCl* → Cu* + Cl*", "values": "as above"}, {"step": "CuCl* + H* → Cu* + HCl*", "note": "Its top isn't a converged saddle, but is held where a learned potential's was.", "rev-vdW-DF2": [1.18, 1.18, 1.7, 4.0, 5.6], "r²SCAN+rVV10": [1.54, 1.54, -1.8, 1.1, 3.2], "optB88-vdW": [1.15, 1.16, 2.0, 4.2, 5.8], "RPBE": [0.9, 1.0, 3.7, 5.6, 7.0], "log10_prefactor": 14.4}, {"step": "CuCl* → CuCl(g)", "rev-vdW-DF2": [2.44, 2.44, -9.7, -5.3, -2.2], "r²SCAN+rVV10": [2.93, 2.93, -14.9, -9.6, -5.9], "optB88-vdW": [2.47, 2.47, -9.9, -5.5, -2.4], "RPBE": [1.69, 1.69, -1.7, 1.3, 3.4], "log10_prefactor": 16.2}], "SiH(CH3)3*": [{"step": "SiH(CH3)3* → SiH(CH3)3(g)", "rev-vdW-DF2": [0.54, 0.54, 10.0, 10.9, 11.4], "r²SCAN+rVV10": [0.7, 0.7, 8.4, 9.5, 10.3], "optB88-vdW": [0.63, 0.63, 9.1, 10.1, 10.8], "RPBE": [-0.19, 0.0, 13.0, 13.1, 13.1], "log10_prefactor": 15.6}, {"step": "SiH(CH3)3* → Si(CH3)3* + H*", "values": "as above"}, {"step": "SiH(CH3)3* → SiH(CH3)2* + CH3*", "note": "Its top isn't a converged saddle, but is held where a learned potential's was.", "rev-vdW-DF2": [0.53, 1.16, -0.5, 1.5, 3.0], "r²SCAN+rVV10": [0.23, 0.94, 1.7, 3.4, 4.6], "optB88-vdW": [0.69, 1.3, -2.0, 0.3, 1.9], "RPBE": [0.96, 1.68, -6.1, -3.1, -0.9], "log10_prefactor": 11.7}]}, "the_precursor_alone": {"about": "One dose and purge of the precursor on the clean face at 400 °C, in rev-vdW-DF2's simulation.", "gases_given_off_less_taken_up_per_nm2": {"[CuCl]3(g)": -1.6, "[CuCl]4(g)": -0.59, "CuCl(g)": -0.21}, "left_on_each_nm2": {"Cl*": 7.4}, "one_of_its_routes": "[CuCl]3(g) → 3 Cu(s) + 3 Cl*", "steps": [{"step": "[CuCl]3(g) → 3 CuCl*", "rev-vdW-DF2": [-1.77, 0.0, 2.9, 3.3, 3.4], "r²SCAN+rVV10": [-2.42, 0.0, 2.6, 3.0, 3.3], "optB88-vdW": [-1.87, 0.0, 2.8, 3.2, 3.4], "RPBE": [-0.22, 0.0, 2.0, 2.0, 2.0]}, {"step": "CuCl* → Cu* + Cl*", "times": "3", "values": "as above"}, {"step": "Cu* → Cu(s)", "times": "3", "values": "as above"}]}, "by_thermodynamics": {"about": "Each reactant's most favourable overall reaction by itself or with the film, whatever its rate, among the calculated solids and this network's gases, by rev-vdW-DF2's free energy at 300 °C.", "[CuCl]3": {"reaction": "[CuCl]4(g) → 4 CuCl(s)", "electronic energy, and free energy at 200, 300 and 400 °C with each gas at 1 bar, in eV": {"rev-vdW-DF2": [-1.08, -0.29, -0.14, 0.01], "r²SCAN+rVV10": [-1.72, -0.92, -0.77, -0.62], "optB88-vdW": [-1.43, -0.63, -0.48, -0.33], "RPBE": [1.23, 2.03, 2.17, 2.32]}, "agreement": "The functionals disagree on the sign at 300 °C, where they differ by up to 2.94 eV, or 330% of its mean size."}, "SiH(CH3)3": {"reaction": "SiH(CH3)3(g) → SiC(s) + H2(g) + 2 CH4(g)", "electronic energy, and free energy at 200, 300 and 400 °C with each gas at 1 bar, in eV": {"rev-vdW-DF2": [-0.45, -1.55, -1.74, -1.93], "r²SCAN+rVV10": [-0.39, -1.49, -1.69, -1.88], "optB88-vdW": [-0.4, -1.51, -1.7, -1.89], "RPBE": [-0.05, -1.16, -1.35, -1.54]}, "agreement": "The functionals agree on the sign at 300 °C, where they differ by up to 0.39 eV, or 24% of its mean size."}}, "decomposition_in_the_gas": {"method": "Single points in Gaussian bases in our DFT code, on PBE0-D3(BJ) structures, for the single steps that a search with the learned potential OrbMol-v2 found likeliest. Saddles have transition-state theory's rates, and bonds that break without one a ceiling, from rejoining at every collision. The rates are for 10 Pa of the vapour in 100 Pa of N2, and are forward ones alone, so less is lost where the products rejoin. Surfaces, chains and routes of several steps aren't counted, and can be far faster. Against 5 measured rates of silanes' and aluminium alkyls' eliminations at high pressure, the rates were off by a mean factor of 18.1 in ωB97M-V, 19.8 in PBE0-D3(BJ) and 86.0 in r²SCAN-D4. As free-energy barriers, in ωB97M-V, 8 differences between them of over 0.2 eV (0.68 on average) were 29% off, and 100% had the right sign. So ωB97M-V missed our pass mark (tenfold, with differences under 50% off and 85% right in sign). No transition metal's rate was checked, nor the slowing at low pressure. These rates aren't in the simulation.", "[CuCl]3": {"fastest_at_400_°C": "CuCl → Cu + Cl", "doubts": ["These are the rates of the route through single CuCl alone, and neither the vapour's rate nor a ceiling on it: at 300 °C it's mostly oligomers, which may decompose far faster by themselves."], "log10 of the calculated channels' forward rate per second at 200, 300 and 400 °C": {"ωB97M-V": [-45.8, -35.2, -27.9], "PBE0-D3(BJ)": [-34.2, -27.0], "r²SCAN-D4": [-48.6, -37.5, -29.8], "ωB97M(2)": [-47.5, -36.6, -29.0]}, "notes_on_the_results": {"doubts": ["The splitting of Cu2Cl2 or Cu3Cl3 or Cu4Cl4 isn't counted as decomposition. In ωB97M-V, under 0.1% of the formula units in 10 Pa are single CuCl at 100 °C, and under 0.1% at 400 °C. The total lacks their reactions with each other, and the oligomers' own channels."]}}, "SiH(CH3)3": {"fastest_at_400_°C": "SiH(CH3)3 → Si(CH3)2 + CH4", "log10 of the calculated channels' forward rate per second at 200, 300 and 400 °C": {"ωB97M-V": [-21.5, -15.3, -10.8], "PBE0-D3(BJ)": [-20.0, -14.0, -9.5], "r²SCAN-D4": [-19.3, -13.0, -8.4], "ωB97M(2)": [-22.0, -15.7, -11.0], "CCSD(T)": [-21.1, -14.9, -10.3]}}}}, "simulated_growth": {"about": "Simulated every 25 °C. Growth is the metal's atoms a nm² in the last cycle, and counts from 0.15. It's unlimited, as in chemical vapour deposition, if it's over 30 or if a dose of the precursor by itself still deposits over a quarter as much after 200 to 1,900 s of it, on the shared steps, which lack any traps or routes that this cycle's add. That deposit may then still be changing, by tenfold or more. What one reactant deposits otherwise is named at about that share, and etching is a net loss of the metal. Such rates assume an endless supply of gas. Self-limited growth needn't be saturated, since the cycle may clear the residues that stop a reactant by itself. A window is where growth is self-limited, the metal's share of the deposit is within 9 at.% of the film's, the precursor doesn't go on depositing with its residues, and no foreign solid is named. One is named only if it's favoured at the end of every dose (in unlimited growth, of the precursor's), among the elements and the incomplete set of compounds, nearly all binary, that were calculated. The face also has to hold over one atom a nm² of each of its foreign elements, even if only in whole ligands, so a solid may be favoured within a window too. Of several, the one that gains most for each of its atoms is named, though another may be more stable. All four functionals put every checked deposition from a halide, a carbonyl or RuO4 too far uphill, by about half of its enthalpy's mean size, so a lack of growth, or etching, may be false even where they agree.", "doubt": "For this halide the functionals may err downhill. rev-vdW-DF2's enthalpy of 1/4 [CuCl]4(g) → Cu(s) + 1/2 Cl2(g) at 25 °C is 0.72 eV, 28% under ωB97M-V's 1.00 (which uses the metal's measured sublimation), and optB88-vdW's is near it. So their growth, above all by the precursor alone, may be false or begin too cold. In rev-vdW-DF2 CuCl's dose is over 10,000 times its vapour pressure at 50 °C, so it would probably just condense there. The model doesn't let it, so any growth there may be false. At 400 °C in rev-vdW-DF2; 350 to 400 °C in r²SCAN+rVV10; 400 °C in optB88-vdW growth counts as unlimited only because it's over 30 atoms a nm². It may be saturated, since one layer of Si or B can reduce about 70.", "rev-vdW-DF2": {"°C": [100, 150, 200, 250, 300, 350, 400], "Cu in a cycle": [1.8, 3.8, 7.2, 8.6, 9.4, 18, 40], "Cu from the precursor alone": [0, 0, 0, 0, 0, 0, 0.013]}, "r²SCAN+rVV10": {"outcomes": {"50 to 100 °C": "no growth of Cu", "125 °C": "self-limited growth", "150 to 175 °C": "self-limited growth, with solid C favoured", "200 to 325 °C": "self-limited growth", "350 to 650 °C": "unlimited growth"}, "°C": [100, 150, 200, 250, 300, 350, 400], "Cu in a cycle": [0.085, 1.1, 4.5, 7.2, 14, 48, 53], "Cu from the precursor alone": [0, 0, 0, 0, 0, 0, 0], "at_100_°C_where_the_cycles_give_no_growth": {"left_on_each_nm2": {"Cl*": 7.3, "Si(CH3)3*": 2.8, "SiCl(CH3)2*": 0.11}, "most_limiting_step": "Si(CH3)3* + Cl* → SiCl(CH3)3*, in the dose and purge of SiH(CH3)3. Its barrier on the bare face is 1.41 eV. Made ten times faster both ways, it raises the growth a few cycles later from 0.085 to 0.4, the most of 6 tried that pile up no residue. Over the last 20 of 200 more cycles the mean growth is 0.4 with that haste, and 0.083 without."}}, "optB88-vdW": {"outcomes": {"50 to 375 °C": "self-limited growth", "400 to 650 °C": "unlimited growth"}, "°C": [100, 150, 200, 250, 300, 350, 400], "Cu in a cycle": [2.5, 4.3, 8.1, 8.6, 9.4, 18, 38], "Cu from the precursor alone": [0, 0, 0, 0, 0, 0, 0]}, "RPBE": {"outcomes": {"50 to 475 °C": "no growth of Cu", "500 to 650 °C": "self-limited growth"}, "°C": [100, 150, 200, 250, 300, 350, 400], "Cu in a cycle": [0, 0, 0, 0, 0.0072, 0.025, 0.018], "Cu from the precursor alone": [0, 0, 0, -0.013, 0, 0, 0], "at_400_°C_where_the_cycles_give_no_growth": {"left_on_each_nm2": {}, "most_limiting_step": "Si(CH3)3* → Si(CH3)2* + CH3*, in the dose and purge of SiH(CH3)3. Its barrier on the bare face is 1.24 eV. Made ten times faster both ways, it raises the growth a few cycles later from 0.018 to 0.043, the most of 15 tried that pile up no residue. Over the last 20 of 200 more cycles the mean growth is 0.043 with that haste, and 0.018 without."}}, "rev-vdW-DF2, if every adsorbate crowds every other": {"50 to 350 °C": "no growth of Cu", "375 °C": "self-limited growth", "400 to 425 °C": "no growth of Cu", "450 to 650 °C": "unlimited growth"}, "rev-vdW-DF2, if a metal atom can join or leave the film with one halogen, as at a kink": {"50 to 375 °C": "self-limited growth", "400 to 650 °C": "unlimited growth"}}, "one_simulated_cycle": {"about": "Cycle 3 of rev-vdW-DF2's simulation at 225 °C, on each nm². Only the largest amounts are given.", "doses": [{"dose": "[CuCl]3", "gases_given_off_less_taken_up": {"[CuCl]4(g)": -1.3, "SiCl(CH3)3(g)": 1.1, "[CuCl]3(g)": -1.0, "SiCl2(CH3)2(g)": 0.016, "CH3(g)": 0.0056}, "left_after_its_purge": {"Cl*": 7.2}}, {"dose": "SiH(CH3)3", "gases_given_off_less_taken_up": {"SiH(CH3)3(g)": -9.2, "SiCl(CH3)3(g)": 7.0, "H2(g)": 2.9, "SiH2(CH3)2(g)": 1.0, "CH4(g)": 1.0, "HCl(g)": 0.18, "CH3(g)": 0.028}, "left_after_its_purge": {"Si(CH3)3*": 1.1}}]}, "simulated_window_up_to_400_°C": {"rev-vdW-DF2": "50 to 375 °C", "r²SCAN+rVV10": "125 and 200 to 325 °C", "optB88-vdW": "50 to 375 °C", "RPBE": "none", "agreement": "The functionals disagree on whether there is one.", "rev-vdW-DF2, if every adsorbate crowds every other": "375 °C", "rev-vdW-DF2, if a metal atom can join or leave the film with one halogen, as at a kink": "50 to 375 °C", "solids_within_a_cycle": "At 225 °C rev-vdW-DF2 favours solid C after SiH(CH3)3, by 1.18 eV an atom. The model keeps such atoms on top, for another dose to remove, so a real film may be less pure, or that solid.", "self-limited growth, without the window's other conditions": {"rev-vdW-DF2": "50 to 375 °C", "r²SCAN+rVV10": "125 to 325 °C", "optB88-vdW": "50 to 375 °C", "RPBE": "none"}}}